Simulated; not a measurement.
{"formula": "Mg3TeO6", "space_group": "R-3", "property": "point defect", "of": {"defect": "Te vacancy", "site": ["Te", "3b", 0, 0, 0.5]}, "method": {"name": "HSE06 supercell at one k-point, with the atoms held where r²SCAN left them after a search in PBEsol, and corrected for its size", "program": "VASP 6.6.1, with our DFT code for the band gap and the permittivities, and pydefect 0.10.1 for the correction", "known_error": "This sort of defect wasn't checked systematically, but donors' levels deeper than 0.1 eV were 0.3 eV from measured ones on average, and anion vacancies' 0.5 eV."}, "notes": ["The remaining notes are on the crystal's structure and ground state.", "The gap in r²SCAN is typically 20 to 30% too narrow, by our tests."], "caution": "Some of these results are doubtful; see the notes after them.", "structure": {"cell": {"a": 8.6, "c": 10.323}, "sites": [["Mg", "18f", 0.0404, 0.2654, 0.2111], ["Te", "3a", 0, 0, 0], ["Te", "3b", 0, 0, 0.5], ["O", "18f", 0.025, 0.1857, 0.8844], ["O", "18f", 0.0291, 0.2017, 0.4006]], "relaxed_in": "r²SCAN", "starting_structure": "a calculated one from the Materials Project"}, "values": {"stable_charges": null, "transition_levels": null}, "ground_state": {"method": "r²SCAN", "program": "our DFT code", "energy_above_hull_meV_per_atom": 0, "magnetic_order": "none"}, "notes_on_the_results": {"notes": ["Charges from +4 to −6 were calculated, in a supercell of 80 atoms whose images lie 10.3 Å apart. There, at one mean-value k-point, away from Γ, VASP relaxed 96 defect structures with PBEsol, and then, with r²SCAN, the best at each charge that the defect held. A relaxation stops, often at its first step in the second functional, once it is predicted to gain under 4 meV more in the first or 8 meV in the second, and that gain is counted. One that runs out of steps may have up to 50 meV left. The size correction (after Kumagai and Oba) uses a static permittivity of 7.6 to 9.2 by axis. Of two sites it is on the one that is lowest at a charge of −6, by 3.29 eV in PBEsol. Its other charges were started only there, and on another site its levels may differ.", "VASP then ran HSE06 on eleven of the defect's structures and on the perfect cell, with the atoms held. Those are the states that were stable in r²SCAN or might become so, and the hybrid hasn't tested any other charge. The valence-band top is the perfect cell's highest level, moved by r²SCAN's step from its k-point to the true top, and the gap of 5.1 eV is HSE06's by our DFT code. These values leave out spin–orbit coupling, which hardly changes the ground state's gap.", "Its levels in HSE06 aren't settled, since not every run finished soundly.", "Counting from the valence-band top, the study from r²SCAN's energies, in the same gap, has (+4/+3) at 0.05 eV; (+3/+2) at 1.37 eV; (+2/+1) at 2.15 eV; (+1/−1) at 2.28 eV; (−1/−3) at 2.92 eV; (−3/−4) at 4.29 eV; (−4/−5) at 4.75 eV. Not all of that study's levels are settled.", "These further numbers aren't settled. By HSE06's own states, at +4, +3, +2, +1, 0, −1, −3, −4, −5 and −6, (+3/+2) lies 1.13 eV above the valence-band top, (+2/+1) lies 2.39 eV above the valence-band top, (+1/−1) lies 2.41 eV above the valence-band top, (−1/−3) lies 2.24 eV below the conduction-band bottom, (−3/−4) lies 0.59 eV below the conduction-band bottom, (−4/−5) lies 0.31 eV below the conduction-band bottom and (−5/−6) lies 0.15 eV below the conduction-band bottom.", "The remaining notes are on the crystal's structure and ground state.", "Learned potentials relaxed some other structures of this formula and put them higher, and DFT didn't calculate them, so one may still be lower."]}, "run_times": {"this_property": ["Our DFT code, r²SCAN single point (20 atoms, 54 k-points): 5 s on 4 vCPUs (AMD EPYC 9R45).", "Our DFT code, HSE06 single point with band energies (20 atoms, 3×3×3 k-mesh, bands at 2 k-points): 34 s on 16 vCPUs (AMD EPYC).", "Our DFT code, r²SCAN single point with band energies (20 atoms, 108 k-points, bands at 4 k-points): 10 s on 4 vCPUs (AMD EPYC).", "Our DFT code, r²SCAN DFPT Γ-point phonons, permittivity and Born charges with their ground state (20 atoms, 54 k-points, further k-points of its own for the field's response): 30 s on 16 vCPUs (AMD EPYC).", "pydefect, finite-size charge corrections, 108 runs: 2 to 4 s each on 4 vCPUs, summing to 4.3 min.", "Its runs, timed or not, include those on the perfect crystal, and the semilocal search for the defect's structures."]}}